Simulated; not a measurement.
{"formula": "MgS2", "space_group": "Pa-3", "property": "Seebeck coefficient against doping and temperature", "of": {"carriers": "holes"}, "method": {"name": "Boltzmann equation at a constant relaxation time, on r²SCAN's bands with spin–orbit coupling", "program": "The DFT code and BoltzTraP2 26.3.1", "known_error": "In our only tests with gaps over 1 eV in r²SCAN, on three oxides and TiCoSb, whose gaps reach 2.2 eV, it fell short of all 14 measured coefficients, typically by a third."}, "notes": ["BoltzTraP2 interpolated the bands from 194 k-points that symmetry leaves distinct, and misses further points near the edges by about 2 meV.", "Each mass is that of one parabolic band with as many holes and the same conductivity or Seebeck coefficient.", "While one sign of carrier conducts, the coefficient depends on how the relaxation time changes with energy, and not on its length. The second set of values has scattering in proportion to the density of states, which in doped crystals missed measurements by more, nearly always falling short, and sometimes had the wrong sign.", "Doping only moves the Fermi level in the static crystal's bands, which is crude at 10²¹ per cm³. Phonon drag and polarons are left out, and whether the crystal can be so doped or so heated isn't calculated.", "The remaining notes are on the crystal's structure and ground state.", "The gap in r²SCAN is typically 20 to 30% too narrow, by our tests."], "caution": "Some of these results are doubtful; see the notes after them.", "structure": {"cell": {"a": 6.108}, "sites": [["Mg", "4a", 0, 0, 0], ["S", "8c", 0.4011, 0.4011, 0.4011]], "relaxed_in": "r²SCAN", "starting_structure": "a calculated one from the Alexandria database"}, "values": {"net_doping_per_cm3": [1e+18, 1e+19, 1e+20, 1e+21], "seebeck_coefficient_microvolt_per_K": {"300 K": [654, 456, 259, 85], "600 K": [727, 529, 331, 142], "900 K": [768, 570, 372, 178]}, "seebeck_coefficient_with_scattering_by_density_of_states_microvolt_per_K": {"300 K": [627, 429, 235, 67], "600 K": [699, 501, 303, 115], "900 K": [736, 538, 340, 146]}, "conductivity_over_relaxation_time_1e18_per_ohm_m_s": {"300 K": [0.025, 0.25, 2.5, 25], "600 K": [0.025, 0.25, 2.4, 24], "900 K": [0.023, 0.23, 2.3, 22]}, "fermi_level_below_the_valence_band_top_eV": {"300 K": [-0.14, -0.08, -0.01, 0.1], "600 K": [-0.32, -0.2, -0.08, 0.08], "900 K": [-0.52, -0.34, -0.16, 0.05]}, "conductivity_mass_in_electron_masses": {"300 K": [1.1, 1.1, 1.1, 1.1], "600 K": [1.1, 1.1, 1.2, 1.2], "900 K": [1.2, 1.2, 1.2, 1.3]}, "seebeck_mass_in_electron_masses": {"300 K": [3.5, 3.5, 3.4, 3.0], "600 K": [3.0, 3.0, 3.0, 2.8], "900 K": [2.8, 2.8, 2.8, 2.6]}, "highest_power_factor_over_relaxation_time_1e10_W_per_m_K2_s": {"300 K": 22, "600 K": 48, "900 K": 70}, "doping_at_that_power_factor_per_cm3": {"300 K": 4e+20, "600 K": 8e+20, "900 K": 1e+21}, "seebeck_coefficient_at_that_power_factor_microvolt_per_K": {"300 K": 154, "600 K": 162, "900 K": 178}, "gap_of_these_bands_eV": 2.8}, "ground_state": {"method": "r²SCAN", "program": "dft", "energy_above_hull_meV_per_atom": 5, "magnetic_order": "none"}, "notes_on_the_results": {"notes": ["The bands have a gap of 2.80 eV, against a gap of 2.81 eV without spin–orbit coupling.", "Within 0.3 eV of their top, the valence bands have maxima at Γ (one valley, shared by 2 bands).", "The highest power factor is sought among the dopings of 10¹⁷ to 10²¹ per cm³ that give the coefficient the carriers' own sign, and leave the Fermi level within 0.5 eV of the gap. At 900 K it is still rising at one of those limits."]}, "run_times": {"this_property": ["r²SCAN+SOC single point with band energies, 3 runs (12 atoms, 54 k-points): from 8 s (bands at 22 k-points) to 21 s (bands at 131 k-points) on 16 vCPUs (AMD EPYC), summing to 44 s.", "BoltzTraP2, band interpolation and Boltzmann transport (12 atoms, 12 bands, 194 irreducible k-points): 4 s on 4 vCPUs (AMD EPYC).", "BoltzTraP2, band interpolation and search for valleys (12 atoms, 12 bands, 194 irreducible k-points): 2 s on 4 vCPUs (AMD EPYC).", "Together these used 12 vCPU-minutes."]}}